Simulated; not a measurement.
{"material": "amorphous SiO₂/largely crystalline HfO₂ with an oxide layer of 75% Ba and 25% Pb", "family": "dipole layers between amorphous silica and largely crystalline hafnia", "design": {"dopant": "Pb", "codopant": "Ba", "share": 75}, "added_cations_1e14_per_cm2": {"Ba": 5.44, "Pb": 1.81}, "method": "Learned potentials made this structure. NEP89 quenched the two films, and PET-MAD relaxed them, and then, with every mass set to 25 u, melted the middle of the stack at 5000 K, held it at 3200 K for 4.5 ps, cooled it to 1400 K in 9 ps and then to 100 K, and relaxed it. r²SCAN at 500 eV (PAW, Γ point, dipole correction) then relaxed it for up to 12 steps, towards 0.12 eV/Å. Atoms tagged 0 stayed where the potentials put them, and those tagged 2 moved as one body. The undoped stacks' and crystalline oxides' values were calculated beforehand in the DFT code, with the same PAW files. A threshold shift is the vacuum step of a blank, which is the same stack with a layer of HfO₂, less this stack's.", "check_against_measurements": "This method missed its check: for six elements, differences between mean shifts were 0.32 V off, where 0.25 was allowed and predicting no change gives 0.44. That supports a large change's direction, and not its size. The other quantities are unchecked. No measured shift was compared for Ba. No measured shift was compared for Pb.", "limits": "There is no silicon channel, gate metal or fixed charge, and the layer was put at the interface by hand. The potentials have no explicit long-range electrostatics. PET-MAD's energies favour large dipoles more than r²SCAN's do, so it probably exaggerates differences between layers. The slab's free faces can set its gap. The melt's height is fixed by an assumed volume for each oxide, which the added thickness mostly repeats.", "note": "This is one small glass. Its step scatters from glass to glass by 0.6 to 1.2 V, depending on the layer, so only the mean of many is a prediction. A state's shares are as the DFT code divides it among the atoms, and another division would give other shares.", "zero_of_the_shifts": "The blank only adds HfO₂ to HfO₂, which should shift nothing, yet its vacuum step lies 0.26 ± 0.05 V from that of the stack with no layer, for an unknown cause. So the zero of these shifts is unsure by about that much, and those from the blank were mostly more negative than the measured ones.", "threshold_shift_of_all_cells_V": {"mean": -1.368, "standard_error": 0.085, "cells": 128, "mean_from_the_stack_with_no_layer": -1.103}, "r2SCAN": {"vacuum_step_hafnia_less_silica_eV": -0.637, "slab_gap_eV": 4.201, "highest_filled_state_shares": {"Si": 0.01, "O": 0.71, "Hf": 0.03, "Ba": 0.01, "Pb": 0.24}, "lowest_empty_state_shares": {"Si": 0.0, "O": 0.39, "Hf": 0.61, "Ba": 0.0, "Pb": 0.0}, "threshold_shift_V": -1.275, "largest_force_left_eV_per_angstrom": 0.096, "dopants": {"Ba": {"effective_coordination_number": 5.58, "oxygen_bond_angstrom": 2.769, "share_of_its_oxygens_on_Si": 0.63, "share_of_its_oxygens_on_Hf": 0.48}, "Pb": {"effective_coordination_number": 3.73, "oxygen_bond_angstrom": 2.323, "share_of_its_oxygens_on_Si": 0.5, "share_of_its_oxygens_on_Hf": 0.62}}, "Si_O_Si_bridges": 42, "oxygens_on_one_Si": 12, "O_O_bonds": 0}, "structure_from_the_learned_potentials": {"cell_angstrom": [10.5, 10.5, 30.0], "elements": "Si Si O O O O Si Si O Si Si Si O O Si O O O O O Si Si Si O Si Si O O Si Si O Si O O O O O Si Si O O O O O O O O O O O Si O Si O O O Si O O O Si O O O O O O O O Si Si O O O O O O O O Hf Hf O Hf Hf O O Hf O O Hf Hf O O O Hf O O O O O O O Hf O O Hf Hf Hf Hf O O Hf Hf O O O Hf Hf O O O O O O Hf O O Hf Hf O O O O Hf O O Hf O O O Hf O Hf O Ba O O O Ba O O Pb Pb Ba Ba O Ba O O Ba", "tags": "0101000101110111110101010110000011101111000110111011010110100001100110101222221122222221122112121212111111122221122122211121221212122111112211111111111111111111", "positions_angstrom": [[0.085, 1.847, 6.418], [1.045, 8.255, 9.502], [5.733, 1.923, 9.081], [2.19, 1.628, 11.237], [9.48, 2.924, 5.787], [9.494, 8.159, 6.358], [8.336, 3.964, 6.414], [2.346, 10.469, 11.41], [6.788, 7.422, 6.129], [3.517, 2.631, 11.573], [6.889, 1.197, 9.94], [5.204, 9.288, 10.627], [6.843, 3.628, 5.839], [2.289, 6.335, 12.308], [3.677, 5.597, 12.812], [0.757, 4.812, 14.151], [5.649, 8.69, 12.076], [7.514, 2.522, 16.535], [8.656, 5.58, 6.31], [7.102, 7.116, 13.726], [0.212, 9.227, 6.709], [9.32, 4.448, 11.185], [4.4, 2.756, 8.686], [9.458, 1.259, 12.822], [8.275, 7.118, 6.79], [8.59, 6.936, 9.913], [1.377, 9.37, 10.648], [4.267, 8.167, 5.347], [3.259, 9.254, 6.097], [3.869, 7.798, 8.465], [1.657, 8.867, 5.986], [5.261, 3.991, 6.1], [7.276, 2.032, 14.082], [7.614, 7.45, 11.139], [0.262, 7.301, 13.784], [4.216, 2.88, 5.475], [3.291, 4.01, 12.449], [8.545, 2.61, 17.798], [6.36, 7.221, 12.313], [3.822, 3.251, 10.091], [1.594, 2.156, 5.869], [10.28, 0.24, 6.222], [2.362, 7.375, 8.893], [4.869, 8.005, 9.704], [2.075, 10.215, 12.96], [8.092, 7.309, 8.41], [8.345, 1.461, 9.283], [3.844, 10.135, 10.822], [4.439, 1.756, 12.527], [3.715, 9.208, 7.668], [7.179, 1.223, 15.539], [7.076, 1.641, 11.489], [5.203, 6.975, 6.026], [8.466, 5.341, 10.142], [8.313, 3.641, 7.995], [8.16, 10.44, 15.66], [8.102, 2.071, 12.67], [0.012, 2.103, 8.02], [10.17, 7.477, 10.056], [4.516, 6.73, 7.466], [3.172, 1.799, 6.146], [5.078, 5.465, 5.401], [3.427, 1.845, 7.757], [10.34, 5.457, 11.864], [9.983, 3.341, 10.221], [3.462, 0.288, 5.59], [4.916, 3.97, 7.713], [10.012, 2.563, 17.083], [6.436, 10.128, 9.994], [9.313, 2.744, 8.888], [0.845, 5.996, 13.052], [0.502, 9.185, 8.328], [6.234, 9.821, 19.967], [4.388, 4.283, 22.84], [1.911, 2.528, 24.598], [4.72, 6.033, 24.652], [9.97, 2.526, 24.653], [1.911, 6.03, 24.599], [0.844, 2.582, 20.0], [7.266, 7.969, 20.415], [3.277, 9.53, 23.125], [7.16, 9.531, 24.597], [5.865, 7.779, 24.227], [0.614, 4.275, 24.228], [4.388, 0.781, 22.841], [1.86, 7.78, 22.639], [0.613, 7.776, 24.226], [8.534, 2.562, 21.078], [2.915, 4.208, 19.064], [0.616, 0.776, 24.228], [8.528, 9.529, 23.125], [8.081, 6.009, 20.75], [8.037, 7.773, 18.627], [9.64, 0.777, 22.84], [1.309, 3.075, 17.854], [7.11, 7.776, 22.639], [8.244, 3.98, 18.656], [1.911, 9.528, 24.598], [0.686, 9.828, 20.127], [7.162, 6.031, 24.599], [5.491, 4.624, 19.806], [3.038, 9.446, 21.019], [7.316, 4.098, 20.501], [2.949, 5.961, 20.977], [2.288, 3.729, 16.296], [1.423, 7.926, 20.392], [9.533, 6.238, 18.677], [3.276, 6.032, 23.125], [5.863, 0.779, 24.227], [4.719, 9.529, 24.652], [7.158, 2.528, 24.597], [3.863, 0.793, 17.092], [4.363, 9.211, 19.495], [9.971, 6.027, 24.65], [1.86, 4.279, 22.642], [4.596, 2.556, 17.653], [8.527, 2.526, 23.126], [8.527, 6.027, 23.125], [4.717, 2.532, 24.653], [8.483, 9.517, 21.026], [3.124, 2.543, 21.085], [5.66, 0.737, 15.848], [9.638, 4.275, 22.841], [5.402, 7.42, 19.863], [3.277, 2.531, 23.125], [7.11, 0.778, 22.641], [9.378, 6.194, 16.745], [5.862, 4.28, 24.228], [7.574, 0.797, 20.508], [7.107, 4.28, 22.642], [6.173, 2.263, 20.391], [1.86, 0.781, 22.64], [9.638, 7.778, 22.838], [4.1, 6.0, 19.161], [2.92, 7.719, 19.028], [0.316, 6.192, 20.699], [4.451, 2.797, 19.598], [1.87, 1.098, 18.063], [4.389, 7.781, 22.838], [9.97, 9.526, 24.652], [1.93, 0.872, 20.334], [4.421, 5.967, 17.226], [1.453, 4.527, 20.564], [0.514, 4.793, 18.59], [8.578, 5.046, 14.79], [8.45, 3.694, 12.354], [3.749, 5.849, 14.391], [0.361, 7.689, 18.583], [1.682, 6.378, 16.197], [2.886, 0.847, 15.419], [8.36, 1.242, 18.683], [4.524, 4.195, 15.821], [4.239, 10.445, 13.85], [9.513, 9.195, 12.891], [6.471, 8.248, 16.357], [3.88, 0.739, 19.399], [1.259, 2.267, 14.037], [4.436, 9.4, 17.499], [5.129, 6.11, 12.121], [10.08, 9.971, 17.705]]}, "structure_after_r2SCAN": {"cell_angstrom": [10.5, 10.5, 30.0], "elements": "Si Si O O O O Si Si O Si Si Si O O Si O O O O O Si Si Si O Si Si O O Si Si O Si O O O O O Si Si O O O O O O O O O O O Si O Si O O O Si O O O Si O O O O O O O O Si Si O O O O O O O O Hf Hf O Hf Hf O O Hf O O Hf Hf O O O Hf O O O O O O O Hf O O Hf Hf Hf Hf O O Hf Hf O O O Hf Hf O O O O O O Hf O O Hf Hf O O O O Hf O O Hf O O O Hf O Hf O Ba O O O Ba O O Pb Pb Ba Ba O Ba O O Ba", "tags": "0101000101110111110101010110000011101111000110111011010110100001100110101222221122222221122112121212111111122221122122211121221212122111112211111111111111111111", "positions_angstrom": [[0.085, 1.847, 6.418], [1.091, 8.307, 9.518], [5.733, 1.923, 9.081], [2.268, 1.669, 11.303], [9.48, 2.924, 5.787], [9.494, 8.159, 6.358], [8.336, 3.964, 6.414], [2.439, 10.516, 11.459], [6.788, 7.422, 6.129], [3.591, 2.69, 11.576], [6.912, 1.262, 9.978], [5.25, 9.298, 10.65], [6.843, 3.628, 5.839], [2.522, 6.449, 12.28], [3.875, 5.65, 12.773], [1.014, 4.909, 14.11], [5.677, 8.67, 12.087], [8.087, 2.682, 16.464], [8.656, 5.58, 6.31], [7.266, 7.198, 13.719], [0.212, 9.227, 6.709], [9.532, 4.519, 11.143], [4.4, 2.756, 8.686], [9.671, 1.367, 12.635], [8.275, 7.118, 6.79], [8.652, 6.994, 9.905], [1.454, 9.434, 10.654], [4.267, 8.167, 5.347], [3.259, 9.254, 6.097], [3.869, 7.798, 8.465], [1.657, 8.867, 5.986], [5.261, 3.991, 6.1], [7.623, 2.2, 14.048], [7.688, 7.512, 11.118], [0.354, 7.334, 13.626], [4.216, 2.88, 5.475], [3.421, 4.078, 12.442], [9.146, 2.804, 17.702], [6.493, 7.253, 12.319], [3.821, 3.284, 10.072], [1.594, 2.156, 5.869], [10.28, 0.24, 6.222], [2.362, 7.375, 8.893], [4.894, 8.054, 9.678], [2.214, 10.236, 13.012], [8.092, 7.309, 8.41], [8.354, 1.457, 9.264], [3.913, 10.174, 10.838], [4.57, 1.818, 12.473], [3.715, 9.208, 7.668], [7.649, 1.398, 15.489], [7.197, 1.835, 11.477], [5.203, 6.975, 6.026], [8.63, 5.406, 10.142], [8.313, 3.641, 7.995], [8.638, 10.622, 15.589], [8.333, 2.218, 12.59], [0.012, 2.103, 8.02], [10.206, 7.575, 10.086], [4.516, 6.73, 7.466], [3.172, 1.799, 6.146], [5.078, 5.465, 5.401], [3.427, 1.845, 7.757], [10.697, 5.427, 11.714], [10.048, 3.347, 10.171], [3.462, 0.288, 5.59], [4.916, 3.97, 7.713], [10.618, 2.805, 16.989], [6.489, 10.189, 10.101], [9.313, 2.744, 8.888], [1.062, 6.053, 12.968], [0.502, 9.185, 8.328], [6.901, 10.1, 20.01], [5.147, 4.576, 22.776], [2.67, 2.82, 24.534], [5.48, 6.325, 24.588], [10.729, 2.818, 24.588], [2.671, 6.323, 24.535], [1.546, 2.871, 20.007], [7.967, 8.278, 20.362], [4.037, 9.822, 23.061], [7.919, 9.824, 24.532], [6.624, 8.071, 24.162], [1.373, 4.568, 24.164], [5.147, 1.073, 22.777], [2.619, 8.073, 22.575], [1.372, 8.069, 24.162], [9.225, 2.848, 21.01], [3.573, 4.504, 18.976], [1.375, 1.068, 24.164], [9.288, 9.821, 23.061], [8.792, 6.287, 20.593], [8.812, 8.181, 18.601], [10.399, 1.07, 22.776], [1.891, 3.324, 17.849], [7.87, 8.069, 22.575], [8.834, 4.164, 18.557], [2.67, 9.821, 24.534], [1.412, 10.07, 20.11], [7.921, 6.324, 24.535], [6.159, 4.9, 19.737], [3.775, 9.734, 20.97], [7.986, 4.362, 20.419], [3.68, 6.253, 20.91], [2.837, 3.939, 16.253], [2.158, 8.181, 20.359], [10.181, 6.525, 18.673], [4.036, 6.325, 23.061], [6.622, 1.071, 24.163], [5.479, 9.822, 24.588], [7.917, 2.821, 24.533], [4.43, 1.033, 17.05], [5.066, 9.484, 19.436], [10.73, 6.319, 24.586], [2.619, 4.572, 22.578], [5.178, 2.819, 17.54], [9.286, 2.819, 23.062], [9.287, 6.32, 23.061], [5.477, 2.825, 24.589], [9.206, 9.819, 20.963], [3.863, 2.826, 21.013], [6.126, 0.938, 15.779], [10.397, 4.567, 22.777], [6.16, 7.694, 19.65], [4.037, 2.824, 23.061], [7.869, 1.071, 22.577], [9.891, 6.415, 16.748], [6.622, 4.573, 24.164], [8.262, 1.081, 20.466], [7.867, 4.573, 22.578], [6.858, 2.541, 20.284], [2.62, 1.074, 22.576], [10.398, 8.07, 22.774], [4.791, 6.276, 19.051], [3.632, 7.993, 18.984], [1.035, 6.474, 20.698], [5.13, 3.086, 19.492], [2.466, 1.361, 18.092], [5.148, 8.073, 22.774], [10.729, 9.819, 24.588], [2.63, 1.143, 20.292], [5.103, 6.215, 17.114], [2.168, 4.819, 20.527], [1.119, 5.042, 18.575], [8.918, 5.237, 14.828], [8.674, 3.846, 12.353], [3.993, 5.946, 14.336], [1.085, 7.898, 18.529], [2.099, 6.533, 16.096], [3.266, 0.976, 15.468], [9.016, 1.452, 18.612], [5.046, 4.431, 15.722], [4.48, 10.553, 13.848], [9.748, 9.312, 12.677], [7.071, 8.435, 16.361], [4.556, 1.012, 19.301], [1.473, 2.359, 14.178], [5.083, 9.666, 17.455], [5.329, 6.091, 12.066], [10.726, 10.15, 17.722]]}, "run_times": ["melt and quench of 2 cells with the learned potential PET-MAD, 64 runs (160 atoms): 2,989 to 5,808 s each on 4 vCPUs (AMD EPYC, Intel Xeon).", "r²SCAN relaxation, 128 runs (160 atoms): 133 to 1,210 s each on 16 vCPUs (AMD EPYC, Intel Xeon).", "HSE06 single point, 4 runs (160 atoms): 426 to 1,100 s each on 16 vCPUs (AMD EPYC, Intel Xeon)."]}